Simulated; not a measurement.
{"formula": "Y3TiPt12", "space_group": "P4/mmm", "property": "Bader charges", "method": {"name": "r²SCAN, with Bader's analysis of the density", "program": "our DFT code", "known_error": "In our tests on over 100 crystals, our DFT code's and VASP's mean charges of an element differed by 0.01 e in the median, and by about 0.3 e at most, in perchlorates, where our DFT code's match a calculation with all the electrons."}, "notes": ["Sites are numbered by element in the order of the structure's list, and are given only where an element's atoms differ by 0.05 e or more.", "A Bader charge is not an oxidation state: in a salt it's usually smaller, and in an alloy it also counts how the atoms share the space.", "Our own script averages the atoms' charges, and gives any maximum of the density on a bond between two like atoms of a non-metal or metalloid to those atoms.", "Electrons between the atoms, as in an electride, count as an atom's unless the density has a maximum there.", "The values leave out spin–orbit coupling."], "values": {"mean_charges_e": {"Y": 1.8, "Ti": 1.71, "Pt": -0.59}, "charges_of_unlike_sites_e": {"Pt1": -0.62, "Pt2": -0.44, "Pt3": -0.64, "Pt4": -0.6, "Pt5": -0.58}, "mean_basin_volumes_Å3": {"Y": 12.1, "Ti": 8.9, "Pt": 18.4}}, "structure": {"cell": {"a": 4.052, "c": 16.212}, "sites": [["Y", "1a", 0, 0, 0], ["Y", "2g", 0, 0, 0.2542], ["Ti", "1b", 0, 0, 0.5], ["Pt", "1c", 0.5, 0.5, 0], ["Pt", "1d", 0.5, 0.5, 0.5], ["Pt", "2h", 0.5, 0.5, 0.2571], ["Pt", "4i", 0, 0.5, 0.1281], ["Pt", "4i", 0, 0.5, 0.3863]], "relaxed_in": "r²SCAN", "starting_structure": "a calculated one from the Alexandria database"}, "ground_state": {"method": "r²SCAN", "program": "our DFT code", "energy_above_hull_meV_per_atom": 2, "magnetic_order": "none"}, "run_times": {"this_property": ["Our DFT code, r²SCAN single point with Bader charges (16 atoms, 864 k-points): 24 s on 16 vCPUs (AMD EPYC)."]}}